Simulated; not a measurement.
{"formula": "Li5PuO6", "space_group": "C2/m", "property": "orbital make-up of the electronic states", "method": {"name": "r²SCAN+U (U = 1 eV on Pu), with Löwdin's projections of the states", "program": "dft", "known_error": "We haven't tested it with a U on an f shell, and without a U another choice of orbitals often changes a share by 10 to 60% of itself, and typically moves a centre by 0.1 eV, or by 0.3 for an early metal's d and 0.7 for a metal's p."}, "notes": ["The DFT code projects the states on free atoms' orbitals, made orthogonal by Löwdin's method, and our own script averages over energy, so counts and shares are approximate.", "A shell's centre is the mean energy of the middle 80% of its filled states, over all its element's atoms, and its marks are the means around their 10% and 90% points. Its count includes its share of the bonds, so a formally empty shell has one too.", "What a shell has below the lowest energy that is counted, as in the 2s bands of N, O and F, is left out, so its count can be short.", "Energies are from the valence-band top, and states are counted down to −12 eV. A shell may have gaps between its marks, so its centre is a mean and needn't be a level. Weight in a distant band can pull a mark far out, and the centre too.", "The U lowers the filled states of the shell that it acts on and raises the empty ones, so these figures depend on its size.", "In reality the 5f states of Pu are much changed by spin–orbit coupling and by correlation, which are left out, so their figures are only a rough guide.", "The shares of the highest filled and the lowest empty state are means over any states that are degenerate with them. Those within 0.3 eV can differ, since a flatter band nearby can outweigh that state.", "The rest of the states lies in shells that aren't named, such as most elements' outer s, or in no orbital, as between the atoms. Most metals' empty p shells aren't projected on, so their neighbours' counts and shares take in part of that weight.", "The d shell of Pu is wide enough to take in part of the neighbours' states, so its weight in the filled states can be too high.", "The remaining notes are on the crystal's structure and ground state.", "With spin–orbit coupling a gap in r²SCAN+U is usually too narrow, so it needn't be nearer the real one than the gap without.", "r²SCAN+U can choose the wrong magnetic order, or give one to a crystal that really has none."], "caution": "The crystal's structure or ground state is in some doubt; see the notes after the results.", "structure": {"cell": {"a": 5.174, "b": 8.988, "c": 5.134, "beta": 109.42}, "sites": [["Li", "2a", 0, 0, 0], ["Li", "4g", 0, 0.3191, 0], ["Li", "4h", 0, 0.1675, 0.5], ["Pu", "2d", 0, 0.5, 0.5], ["O", "4i", 0.2639, 0, 0.7301], ["O", "8j", 0.2375, 0.3422, 0.7425]], "relaxed_in": "r²SCAN+U (U = 1 eV on Pu)", "starting_structure": "a calculated one from the Alexandria database"}, "values": {"filled_shells": {"Pu 6d": {"electrons_per_atom": 1.8, "centre_eV": -3.58, "lower_mark_eV": -4.1, "upper_mark_eV": -2.5}, "Pu 5f": {"electrons_per_atom": 4.7, "centre_eV": -1.91, "lower_mark_eV": -3.2, "upper_mark_eV": -0.7}, "O 2p": {"electrons_per_atom": 4.8, "centre_eV": -2.09, "lower_mark_eV": -3.8, "upper_mark_eV": -0.5}}, "shares_within_0.3_eV_of_the_valence_band_top_percent": {"O 2p": 84, "Pu 5f": 9, "the rest": 8}, "shares_within_0.3_eV_of_the_conduction_band_bottom_percent": {"Pu 5f": 78, "O 2p": 19, "the rest": 3}, "shares_of_the_highest_filled_state_percent": {"O 2p": 80, "Pu 5f": 11, "the rest": 8}, "shares_of_the_lowest_empty_state_percent": {"Pu 5f": 82, "O 2p": 13, "the rest": 4}}, "ground_state": {"method": "r²SCAN+U", "program": "dft", "energy_above_hull_meV_per_atom": 0, "magnetic_order": "antiferromagnetic", "kind_of_order_is_decided_in_this_method": false}, "notes_on_the_results": {"notes": ["The remaining notes are on the crystal's structure and ground state.", "The ground state's moments on plutonium are the spins alone, without the orbital moments that spin–orbit coupling brings. The real moments on plutonium, and their order, may be quite different, or they may vanish.", "The magnetic order is undecided, since the lowest states are too close to rank with confidence.", "The gap depends on the order: in r²SCAN+U and on the same k-points, another state, with a net moment of 1.0 μB per formula unit, has a gap that is 0.11 eV narrower.", "The electrons with a U may settle in several states, and this is the lowest that a search found in this cell."]}, "run_times": {"this_property": ["r²SCAN+U single point with density of states (24 atoms, 108 k-points, 1,014-point k-mesh for the density of states, spin-polarised): 29 s on 16 vCPUs (AMD EPYC)."]}}